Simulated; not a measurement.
{"formula": "Li2ZnGeF6", "space_group": "R3", "property": "band gap", "method": {"name": "HSE06, without phonons or spin–orbit coupling, but for the values that name the coupling", "program": "dft"}, "notes": ["Coordinates of k are in the reciprocal axes of the conventional cell."], "values": {"band_gap_eV": 5.27, "gap_type": "indirect", "valence_top_at": "zone-boundary point k = (0, 0.5, 1)", "conduction_bottom_at": "zone-boundary point k = (0, 0, 1.5)", "least_direct_gap_eV": 5.48, "least_direct_gap_at": "zone-boundary point k = (0, 0, 1.5)", "band_gap_with_spin_orbit_eV": 5.26}, "structure": {"cell": {"a": 5.265, "c": 13.821}, "sites": [["Li", "3a", 0, 0, 0], ["Li", "3a", 0, 0, 0.4911], ["Zn", "3a", 0, 0, 0.2017], ["Ge", "3a", 0, 0, 0.7067], ["F", "9b", -0.0001, 0.305, 0.6022], ["F", "9b", 0.0215, 0.606, 0.7676]], "relaxed_in": "r²SCAN", "starting_structure": "a calculated one from the Alexandria database"}, "ground_state": {"method": "r²SCAN", "program": "dft", "energy_above_hull_meV_per_atom": 136, "band_gap_eV": 4.28, "magnetic_order": "none"}, "notes_on_the_results": {"notes": ["The gap with spin–orbit coupling is HSE06's, less the 0.01 eV that the coupling takes from the gap in r²SCAN on this structure."], "on_the_method": {"known_error": "In our tests on ten ionic halides to which it gave 4 to 6 eV, HSE06 was 1.1 to 2.6 eV narrower than the measured band gap."}}, "run_times": {"this_property": ["HSE06 single point (10 atoms, 4×4×4 k-mesh): 13 s on 16 vCPUs (Intel Xeon).", "r²SCAN+SOC single point with band energies (10 atoms, 98 k-points, with a search for the band edges over many further k-points): 14 s on 16 vCPUs (Intel Xeon).", "Together these used 7.2 vCPU-minutes.", "Of these, the runs added for a study of the band edges with spin–orbit coupling (methods run: r²SCAN+SOC) used 3.7 vCPU-minutes.", "A calculation may also rest on runs that weren't added for it."]}}